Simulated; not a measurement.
{"formula": "Ti3Mn2Ga3", "space_group": "P-62m", "property": "magnetic ground state among collinear orders", "method": {"name": "r²SCAN", "program": "dft", "known_error": "On metals of V to Ni other than oxides and halides in our tests, it told rightly whether a magnet has a net moment or is an antiferromagnet in 82 of 96, made strong magnets' net moments 14% too large on average, and gave moments to 13 of 22 that have no magnetic order. Its competing phases and elements may have used any of our builds. Put on one zero, their energies agreed within 0.13 meV per atom in nine of ten, but about one magnetic run in fifty ended in another state."}, "notes": ["The moments are spins alone, and a site's is that within a sphere whose radius is about 0.4 of its atom's shortest bond.", "The polarisation is averaged over about 0.1 eV.", "Moments that are too large can reverse the polarisation's sign, as they do in iron.", "In our tests r²SCAN made most magnetic metals' net moments too large, a few by over half. A weak moment can be several times too large, and even a large one may not be real."], "caution": "Some of these results are doubtful; see the notes after them.", "values": {"magnetic_order": "ferrimagnetic", "kind_of_order_is_decided_in_this_method": true, "net_moment_μB_per_formula_unit": 3.58, "magnetisation_T": 0.34, "site_moments_μB": {"Ti": -0.66, "Mn": 2.94, "Ga": 0.03}, "spin_polarisation_at_fermi_level_percent": 45, "list_of_orders": [{"order": "parallel spins on Mn with Ti opposed", "energy_meV_per_magnetic_atom": 0}, {"order": "spins opposed in none of the Mn–Mn pairs at 3.17 Å and 1/3 at 3.87 Å", "energy_meV_per_magnetic_atom": 135}, {"order": "spins opposed in half of the Mn–Mn pairs at 3.17 Å and none at 3.87 Å", "energy_meV_per_magnetic_atom": 238}, {"order": "spins opposed in none of the Mn–Mn pairs at 3.17 Å and 2/3 at 3.87 Å", "energy_meV_per_magnetic_atom": 288}, {"order": "spins opposed in all of the Mn–Mn pairs at 3.17 Å and all at 3.87 Å", "energy_meV_per_magnetic_atom": 290}]}, "structure": {"cell": {"a": 6.702, "c": 3.171}, "sites": [["Ti", "3f", 0.4117, 0, 0], ["Mn", "2d", "1/3", "2/3", 0.5], ["Ga", "3g", 0.7623, 0, 0.5]], "relaxed_in": "r²SCAN", "starting_structure": "a calculated one from the Alexandria database"}, "ground_state": {"method": "r²SCAN", "program": "dft", "energy_above_hull_meV_per_atom": 109}, "notes_on_the_results": {"notes": ["By their coarse meshes of k-points, the list's energies can be several meV off.", "This is the lowest state found from 12 collinear starts. The list's distances and energies, per Mn, are from rougher runs with fewer k-points, on the structure relaxed from parallel spins. With the two compared states relaxed and with the full k-points, the best other state whose large spins aren't parallel lies 112 meV per Mn higher. The list leaves out further states, from +297 up."]}}